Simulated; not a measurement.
{"formula": "KTlMgBr4", "space_group": "P2_1/m", "property": "effective masses", "method": {"name": "r²SCAN+rVV10 without spin–orbit coupling or phonons, as the bare bands' conductivity masses, averaged over each edge's carriers at 300 K", "program": "The DFT code and BoltzTraP2 26.3.1", "known_error": "Without spin–orbit coupling, masses in compounds of Tl, Pb, Bi, Po or At can be far off, and in our tests on two lead chalcogenides were about four times the measured ones or more."}, "notes": ["A carrier's mass is the harmonic mean over directions.", "The distance to the next band is the least at one k-point, among the states within 0.1 eV of the edge.", "Spin–orbit coupling on its heavy atoms can change the masses markedly.", "Coordinates of k are in the reciprocal axes of the conventional cell.", "The remaining notes are on the crystal's structure and ground state.", "Without spin–orbit coupling, the gap in r²SCAN+rVV10 of a halide of Tl or Pb is typically about 10% too narrow.", "With spin–orbit coupling a gap in r²SCAN+rVV10 is usually too narrow, so it needn't be nearer the real one than the gap without."], "values": {"electron_mass_mₑ": 0.73, "electron_masses_by_direction_mₑ": {"at 7° from [10−1]": 0.6, "along b": 0.71, "at 4° from [101]": 0.94}, "electron_density_of_states_mass_mₑ": 0.72, "effective_density_of_conduction_states_at_300_K_per_cm3": 1.5e+19, "conduction_bottom_at": "zone-boundary point k = (0, 0, 0.5)", "distance_to_the_next_conduction_band_eV": 0.51, "hole_mass_mₑ": 1.7, "hole_masses_by_direction_mₑ": {"at 17° from the normal to the ab plane": 1.6, "along b": 1.7, "at 17° from a": 1.8}, "hole_density_of_states_mass_mₑ": 2.4, "effective_density_of_valence_states_at_300_K_per_cm3": 9.6e+19, "valence_top_at": "near k = (0.03, 0.38, 0.48)", "distance_to_the_next_valence_band_eV": 0.0}, "structure": {"cell": {"a": 7.471, "b": 7.366, "c": 8.917, "beta": 108.15}, "sites": [["K", "2e", 0.2253, 0.25, 0.0583], ["Tl", "2e", 0.2591, 0.25, 0.5641], ["Mg", "2e", 0.775, 0.25, 0.2008], ["Br", "2e", 0.584, 0.25, 0.3825], ["Br", "2e", 0.5861, 0.25, 0.9172], ["Br", "4f", -0.0029, 0.0066, 0.7434]], "relaxed_in": "r²SCAN+rVV10", "starting_structure": "a calculated one from the Alexandria database"}, "ground_state": {"method": "r²SCAN+rVV10", "program": "dft", "energy_above_hull_meV_per_atom": 50, "magnetic_order": "none"}, "run_times": {"this_property": ["r²SCAN+rVV10 single point with band energies, 6 runs (14 atoms, 3×3×3 k-mesh): from 9 s (bands at 40 k-points) to 23 s (bands at 320 k-points) on 16 vCPUs (Intel Xeon), summing to 2.0 min.", "r²SCAN+rVV10 single point with band energies (14 atoms, 3×3×3 k-mesh, bands at 1 k-point): 10 s on 4 vCPUs (Intel Xeon).", "BoltzTraP2, band interpolation and Boltzmann transport (14 atoms, 7 bands, 612 irreducible k-points): 14 s on 4 vCPUs (AMD EPYC).", "Together these used 33 vCPU-minutes."]}}